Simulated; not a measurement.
{"formula": "Ba2TlPb", "space_group": "P2_1/m", "property": "magnetic ground state among collinear orders", "method": {"name": "r²SCAN", "program": "dft", "known_error": "On insulators without a U in our tests, it told rightly whether a magnet has a net moment or is an antiferromagnet in 124 of 135, missed measured ordered moments by 0.4 μB on average, and gave an order to 9 of 22 that really have none. Its competing phases and elements may have used any of our builds. Put on one zero, their energies agreed within 0.13 meV per atom in nine of ten, but about one magnetic run in fifty ended in another state."}, "notes": ["The moments are spins alone, and a site's is that within a sphere whose radius is about 0.4 of its atom's shortest bond.", "The values leave out spin–orbit coupling.", "The ground state's two gaps alone don't show whether spin–orbit coupling has inverted the bands.", "Without spin–orbit coupling, the gap in r²SCAN of a compound of Pb, Bi or Po can be far wider than the real one, as it is in PbTe and Bi₂Te₃."], "caution": "Some of these results are doubtful; see the notes after them.", "structure": {"cell": {"a": 7.019, "b": 4.935, "c": 10.164, "beta": 108.02}, "sites": [["Ba", "2e", 0.1994, 0.25, 0.431], ["Ba", "2e", 0.7064, 0.25, 0.9329], ["Tl", "2e", 0.6304, 0.25, 0.2893], ["Pb", "2e", 0.1407, 0.25, 0.7863]], "relaxed_in": "r²SCAN", "starting_structure": "a calculated one from the Alexandria database"}, "values": {"magnetic_order": "antiferromagnetic", "kind_of_order_is_decided_in_this_method": true, "net_moment_μB_per_formula_unit": 0.0, "site_moments_μB": {"Tl": [0.13, -0.13]}, "list_of_orders": [{"order": "the ground state's order", "energy_meV_per_magnetic_atom": -24}, {"order": "parallel spins", "energy_meV_per_magnetic_atom": 0}, {"order": "no moments", "energy_meV_per_magnetic_atom": 36}]}, "ground_state": {"method": "r²SCAN", "program": "dft", "energy_above_hull_meV_per_atom": 0}, "notes_on_the_results": {"notes": ["By their coarse meshes of k-points, the list's energies can be several meV off.", "Learned potentials relaxed some other structures of this formula and put them higher, and DFT didn't calculate them, so one may still be lower.", "Spins are parallel out to 4.94 Å, and opposed in all of the Tl–Tl pairs at 5.71 Å and in all at 6.11 Å. The spins form alternating (001) layers, 4.1 to 5.6 Å apart.", "This is the lowest state found from seven collinear starts. The list's distances and energies, per Tl, are from rougher runs with fewer k-points, on the structure relaxed from parallel spins. With the two compared states relaxed and with the full k-points, this state lies 25 meV per Tl below parallel spins. Most of the moment lies outside the spheres of the atoms that count as magnetic, so these energies aren't couplings between those atoms' spins. The list leaves out further states, from −15.4 up."]}}